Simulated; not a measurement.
{"formula": "Ca2Pt5P2", "space_group": "P4/mmm", "property": "orbital make-up of the electronic states", "method": {"name": "r²SCAN, with Löwdin's projections of the states", "program": "our DFT code", "known_error": "In our tests on 61 crystals, our DFT code and VASP agreed within 0.05 eV on a centre and 1 point on a share nine times in ten, but another choice of orbitals often changes a share by 10 to 60% of itself, and typically moves a centre by 0.1 eV, or by 0.3 for an early metal's d and 0.7 for a metal's p."}, "notes": ["Our DFT code projects the states on free atoms' orbitals, made orthogonal by Löwdin's method, and our own script averages over energy, so counts and shares are approximate.", "A shell's centre is the mean energy of the middle 80% of its filled states, over all its element's atoms, and its marks are the means around their 10% and 90% points. Its count includes its share of the bonds, so a formally empty shell has one too.", "Energies are from the Fermi level, and states are counted down to −12 eV, or −17 for P 3p. A shell may have gaps between its marks, so its centre is a mean and needn't be a level. Weight in a distant band can pull a mark far out, and the centre too.", "Densities of states are of both spins, and are converged to about 5%, except beside narrow peaks and in dips. Those at the Fermi level are averaged over about 0.1 eV, so beside a steep edge they take in its tail.", "The rest of the states lies in shells that aren't named, such as most elements' outer s, or in no orbital, as between the atoms. Most metals' empty p shells aren't projected on, so their neighbours' counts and shares take in part of that weight.", "The empty d shell of Ca is projected on for the shares, and not for the counts.", "The d shell of Ca is wide enough to take in part of the neighbours' states, so its weight at the Fermi level can be too high.", "These states are calculated without spin–orbit coupling, which would split Pt 5d."], "values": {"filled_shells": {"Pt 5d": {"electrons_per_atom": 9.1, "centre_eV": -3.58, "lower_mark_eV": -5.9, "upper_mark_eV": -1.6}, "P 3p": {"electrons_per_atom": 3.7, "centre_eV": -5.58, "lower_mark_eV": -8.6, "upper_mark_eV": -1.1}}, "states_at_the_fermi_level_per_eV_per_atom": 0.26, "mean_states_per_eV_per_atom_in_ranges_from_the_fermi_level": {"−1.5 to 0 eV": 0.45, "−0.3 to 0 eV": 0.36, "0 to 0.3 eV": 0.23, "0 to 1.5 eV": 0.29}, "shares_at_the_fermi_level_percent": {"Pt 5d": 59, "P 3p": 20, "Ca 3d": 9, "the rest": 11}, "states_at_the_fermi_level_per_eV_per_atom_of_its_element": {"Ca 3d": 0.11, "Pt 5d": 0.27, "P 3p": 0.23}}, "structure": {"cell": {"a": 4.14, "c": 8.719}, "sites": [["Ca", "1a", 0, 0, 0], ["Ca", "1b", 0, 0, 0.5], ["Pt", "1c", 0.5, 0.5, 0], ["Pt", "4i", 0, 0.5, 0.2383], ["P", "2h", 0.5, 0.5, 0.3729]], "relaxed_in": "r²SCAN", "starting_structure": "a calculated one from the Alexandria database"}, "ground_state": {"method": "r²SCAN", "program": "our DFT code", "energy_above_hull_meV_per_atom": 86, "magnetic_order": "none"}, "notes_on_the_results": {"notes": ["Within 1.5 eV of the Fermi level the density of states, per eV and atom and averaged over about 0.1 eV, is highest (0.66) at −1.40 eV. Within 1.5 eV of the Fermi level it is lowest (0.22) at +0.20 eV."]}, "run_times": {"this_property": ["Our DFT code, r²SCAN single point with density of states, 2 runs (9 atoms, 324 k-points, 2,048-point k-mesh for the density of states): 15 to 21 s each on 16 vCPUs.", "Of these, the runs added for the analysis of the shells (methods run: r²SCAN) used 4.0 vCPU-minutes.", "Of these, the runs added for the analysis of the Fermi level (methods run: r²SCAN) used 5.6 vCPU-minutes.", "A calculation may also rest on runs that weren't added for it."]}}